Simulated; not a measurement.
{"formula": "K2MoO4", "space_group": "C2/m", "property": "infrared spectrum", "method": {"name": "r²SCAN, from the harmonic vibrations at Γ and the Born charges", "program": "dft", "known_error": "In our tests of r²SCAN on 200 measured infrared and Raman lines of 41 crystals, half of the frequencies were within 1.6% and nine in ten within 7%, soft ones worst, but no intensity was compared with a measurement."}, "notes": ["By symmetry, the optical modes are 13Ag + 8Bg, seen in Raman spectra alone; and 7Au + 11Bu, seen in infrared spectra alone.", "Only a few kinds of bond are examined in naming a mode's motion, so it may also stretch others.", "The lines are at their harmonic, transverse frequencies. Stability away from Γ wasn't calculated. Intensities are areas, averaged over directions and for a mole of the formula as it's written. A relative one has the largest as 100, and is null where symmetry forbids the line. Brackets give the direction of the field that is absorbed. Only the main shares of the kinetic energy are given.", "The remaining notes are on the crystal's structure and ground state.", "In a wide-gap oxide of Ti, V, Nb, Ta, Mo or W, the gap in r²SCAN is typically 0 to 15% below the measured edge of absorption, by our tests."], "caution": "Some of these results are doubtful; see the notes after them.", "values": {"infrared_active_lines": 18, "strongest_line_cm-1": 833, "its_intensity_km_per_mol": 731, "total_intensity_km_per_mol": 2636, "highest_polar_longitudinal_frequency_cm-1": 912, "lines": [{"frequency_cm-1": 45, "symmetry": "Bg", "relative_intensity": null, "raman_active": true, "kinetic_energy": "K 46%, O 37%, Mo 17%"}, {"frequency_cm-1": 55, "symmetry": "Au (∥ b)", "relative_intensity": 6, "raman_active": false, "kinetic_energy": "O 70%, K 26%", "motion": "turns MoO₄ groups"}, {"frequency_cm-1": 58, "symmetry": "Ag", "relative_intensity": null, "raman_active": true, "kinetic_energy": "Mo 37%, O 34%, K 29%", "motion": "shifts MoO₄ groups"}, {"frequency_cm-1": 74, "symmetry": "Ag", "relative_intensity": null, "raman_active": true, "kinetic_energy": "Mo 51%, O 26%, K 23%", "motion": "shifts MoO₄ groups"}, {"frequency_cm-1": 74, "symmetry": "Bg", "relative_intensity": null, "raman_active": true, "kinetic_energy": "O 66%, K 33%", "motion": "turns MoO₄ groups"}, {"frequency_cm-1": 80, "symmetry": "Bg", "relative_intensity": null, "raman_active": true, "kinetic_energy": "O 50%, Mo 40%", "motion": "shifts MoO₄ groups"}, {"frequency_cm-1": 92, "symmetry": "Au (∥ b)", "relative_intensity": 0, "raman_active": false, "kinetic_energy": "K 58%, O 42%"}, {"frequency_cm-1": 101, "symmetry": "Bu (⊥ b)", "relative_intensity": 1, "raman_active": false, "kinetic_energy": "K 79%, O 17%"}, {"frequency_cm-1": 109, "symmetry": "Ag", "relative_intensity": null, "raman_active": true, "kinetic_energy": "K 62%, O 25%"}, {"frequency_cm-1": 117, "symmetry": "Bg", "relative_intensity": null, "raman_active": true, "kinetic_energy": "O 53%, K 47%"}, {"frequency_cm-1": 128, "symmetry": "Au (∥ b)", "relative_intensity": 12, "raman_active": false, "kinetic_energy": "K 47%, O 43%"}, {"frequency_cm-1": 129, "symmetry": "Bu (⊥ b)", "relative_intensity": 7, "raman_active": false, "kinetic_energy": "K 64%, O 29%"}, {"frequency_cm-1": 131, "symmetry": "Ag", "relative_intensity": null, "raman_active": true, "kinetic_energy": "K 78%, O 18%"}, {"frequency_cm-1": 137, "symmetry": "Bg", "relative_intensity": null, "raman_active": true, "kinetic_energy": "K 63%, O 35%"}, {"frequency_cm-1": 145, "symmetry": "Bu (⊥ b)", "relative_intensity": 7, "raman_active": false, "kinetic_energy": "K 78%"}, {"frequency_cm-1": 153, "symmetry": "Ag", "relative_intensity": null, "raman_active": true, "kinetic_energy": "K 83%"}, {"frequency_cm-1": 159, "symmetry": "Bu (⊥ b)", "relative_intensity": 10, "raman_active": false, "kinetic_energy": "K 63%, O 25%"}, {"frequency_cm-1": 165, "symmetry": "Bu (⊥ b)", "relative_intensity": 6, "raman_active": false, "kinetic_energy": "K 49%, O 47%"}, {"frequency_cm-1": 168, "symmetry": "Au (∥ b)", "relative_intensity": 0, "raman_active": false, "kinetic_energy": "O 64%, K 35%", "motion": "turns MoO₄ groups"}, {"frequency_cm-1": 169, "symmetry": "Ag", "relative_intensity": null, "raman_active": true, "kinetic_energy": "K 84%"}, {"frequency_cm-1": 178, "symmetry": "Ag", "relative_intensity": null, "raman_active": true, "kinetic_energy": "O 53%, K 40%"}, {"frequency_cm-1": 310, "symmetry": "Au (∥ b)", "relative_intensity": 2, "raman_active": false, "kinetic_energy": "O 81%, Mo 18%", "motion": "bends MoO₄ groups"}, {"frequency_cm-1": 313, "symmetry": "Bg", "relative_intensity": null, "raman_active": true, "kinetic_energy": "O 99%", "motion": "bends MoO₄ groups"}, {"frequency_cm-1": 319, "symmetry": "Ag", "relative_intensity": null, "raman_active": true, "kinetic_energy": "O 99%", "motion": "bends MoO₄ groups"}, {"frequency_cm-1": 322, "symmetry": "Bu (⊥ b)", "relative_intensity": 10, "raman_active": false, "kinetic_energy": "O 84%", "motion": "bends MoO₄ groups"}, {"frequency_cm-1": 331, "symmetry": "Au (∥ b)", "relative_intensity": 2, "raman_active": false, "kinetic_energy": "O 94%", "motion": "bends MoO₄ groups"}, {"frequency_cm-1": 334, "symmetry": "Bu (⊥ b)", "relative_intensity": 6, "raman_active": false, "kinetic_energy": "O 80%, Mo 19%", "motion": "bends MoO₄ groups"}, {"frequency_cm-1": 336, "symmetry": "Bg", "relative_intensity": null, "raman_active": true, "kinetic_energy": "O 81%, Mo 19%", "motion": "bends MoO₄ groups"}, {"frequency_cm-1": 347, "symmetry": "Ag", "relative_intensity": null, "raman_active": true, "kinetic_energy": "O 84%, Mo 15%", "motion": "bends MoO₄ groups"}, {"frequency_cm-1": 349, "symmetry": "Bu (⊥ b)", "relative_intensity": 0, "raman_active": false, "kinetic_energy": "O 99%", "motion": "bends MoO₄ groups"}, {"frequency_cm-1": 372, "symmetry": "Ag", "relative_intensity": null, "raman_active": true, "kinetic_energy": "O 87%", "motion": "bends MoO₄ groups"}, {"frequency_cm-1": 832, "symmetry": "Ag", "relative_intensity": null, "raman_active": true, "kinetic_energy": "O 79%, Mo 21%", "motion": "stretches Mo–O antisymmetrically"}, {"frequency_cm-1": 833, "symmetry": "Bu (⊥ b)", "relative_intensity": 95, "raman_active": false, "kinetic_energy": "O 80%, Mo 20%", "motion": "stretches Mo–O antisymmetrically"}, {"frequency_cm-1": 833, "symmetry": "Au (∥ b)", "relative_intensity": 100, "raman_active": false, "kinetic_energy": "O 79%, Mo 21%", "motion": "stretches Mo–O antisymmetrically"}, {"frequency_cm-1": 834, "symmetry": "Bg", "relative_intensity": null, "raman_active": true, "kinetic_energy": "O 79%, Mo 21%", "motion": "stretches Mo–O antisymmetrically"}, {"frequency_cm-1": 843, "symmetry": "Bu (⊥ b)", "relative_intensity": 95, "raman_active": false, "kinetic_energy": "O 79%, Mo 21%", "motion": "stretches Mo–O antisymmetrically"}, {"frequency_cm-1": 863, "symmetry": "Ag", "relative_intensity": null, "raman_active": true, "kinetic_energy": "O 80%, Mo 20%", "motion": "stretches Mo–O antisymmetrically"}, {"frequency_cm-1": 909, "symmetry": "Bu (⊥ b)", "relative_intensity": 0, "raman_active": false, "kinetic_energy": "O 100%", "motion": "stretches Mo–O symmetrically"}, {"frequency_cm-1": 910, "symmetry": "Ag", "relative_intensity": null, "raman_active": true, "kinetic_energy": "O 100%", "motion": "stretches Mo–O symmetrically"}]}, "structure": {"cell": {"a": 12.344, "b": 6.052, "c": 7.513, "beta": 115.57}, "sites": [["K", "4i", 0.01, 0, 0.2352], ["K", "4i", 0.3443, 0, 0.2521], ["Mo", "4i", 0.3246, 0, 0.7751], ["O", "4i", 0.1682, 0, 0.6188], ["O", "4i", 0.4122, 0, 0.6405], ["O", "8j", 0.1422, 0.2616, 0.0746]], "relaxed_in": "r²SCAN", "starting_structure": "a measured one from the Crystallography Open Database"}, "ground_state": {"method": "r²SCAN", "program": "dft", "energy_above_hull_meV_per_atom": 0, "magnetic_order": "none"}, "notes_on_the_results": {"notes": ["The second strongest line, at 833 cm⁻¹, is 95% as strong as the strongest, so a small error could make them change places.", "The Born charges, as means over directions and each element's atoms, are 1.25 for K, 3.27 for Mo and −1.44 for O. A line's dipole needn't follow from the mean Born charges, since their principal values run from −2.68 to −0.74 for O."]}, "run_times": {"this_property": ["r²SCAN DFPT Γ-point phonons, permittivity and Born charges with their ground state (14 atoms, 36 k-points, further k-points of its own for the field's response): 3.7 min on 4 vCPUs (AMD EPYC 7R43)."]}}